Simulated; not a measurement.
{"formula": "Mo5B3", "space_group": "I4/mcm", "property": "phonon spectrum", "method": {"name": "harmonic phonons by finite displacements in r²SCAN", "program": "The DFT code for the forces and phonopy 4.13 for the interpolation, with our own scripts for the force constants and sums", "known_error": "In our tests on crystals that r²SCAN makes metals without moments, the entropy at 298 K was typically 2% from the measured one and at worst 13% too low (13 crystals), the highest optical frequency at Γ, without any longitudinal shift, typically 4% and at worst 14% (14), and the zone's boundary wasn't tested."}, "notes": ["The force constants are from frozen waves at 4 distinct wavevectors, on a superlattice that is at least 11 Å across.", "The electrons are smeared by 0.15 eV, which weakens any anomaly that comes from the Fermi surface.", "The sums over the modes are given whether or not the crystal survives to each temperature, and leave out anharmonicity, thermal expansion and the electrons' part.", "The k-points can move a metal's low modes far: in our tests a denser mesh raised one by half in one metal, and made a large imaginary one real in another.", "An instability that the Fermi surface causes between the calculated wavevectors could be missed, as could a weak one to a uniform strain.", "The Debye temperature is that of a Debye spectrum with the same mean frequency, and can lie far from the usual one, which rests on the sound waves.", "The dispersion's lines are in the reciprocal axes of the conventional cell, and run from Γ up to the wave that doubles the primitive cell. A point with * is interpolated, which is least sure for the lowest branches, and can make a real mode imaginary.", "Wavevectors q are in the reciprocal axes of the conventional cell."], "values": {"has_imaginary_modes": false, "highest_frequency_cm-1": 630, "optical_frequencies_at_gamma_cm-1": [145, 155, 164, 165, 176, 176, 182, 192, 192, 192, 192, 196, 197, 197, 198, 198, 212, 220, 238, 238, 250, 250, 251, 261, 264, 264, 269, 348, 371, 454, 454, 457, 457, 512, 512, 541, 541, 549, 556, 558, 559, 610, 624, 624, 630], "frequencies_at_zone_boundary_cm-1": {"q = (1/2, 0, 1/2)": [111, 111, 127, 127, 155, 155, 168, 168, 174, 174, 181, 181, 190, 190, 197, 197, 207, 207, 214, 214, 224, 224, 235, 235, 239, 239, 258, 258, 265, 265, 358, 358, 456, 456, 457, 457, 505, 505, 540, 540, 553, 553, 558, 558, 611, 611, 621, 621], "q = (0, 0, 1)": [114, 114, 135, 142, 142, 162, 165, 178, 178, 178, 181, 183, 186, 186, 199, 207, 215, 218, 218, 226, 228, 228, 230, 235, 243, 246, 248, 248, 272, 272, 357, 368, 455, 455, 459, 459, 509, 509, 536, 537, 537, 551, 564, 565, 610, 610, 610, 624], "q = (1/2, 1/2, 0)": [121, 127, 147, 150, 155, 156, 170, 171, 175, 177, 181, 189, 191, 195, 196, 201, 205, 205, 207, 225, 225, 226, 229, 232, 236, 238, 244, 252, 273, 281, 358, 362, 444, 457, 463, 467, 497, 506, 543, 545, 550, 550, 555, 564, 606, 616, 616, 622]}, "dispersion_cm-1": {"(ζ, 0, 0)": {"ζ = 0": [0, 0, 0, 145, 155, 164, 165, 176, 176, 182, 192, 192, 192, 192, 196, 197, 197, 198, 198, 212, 220, 238, 238, 250, 250, 251, 261, 264, 264, 269, 348, 371, 454, 454, 457, 457, 512, 512, 541, 541, 549, 556, 558, 559, 611, 624, 624, 630], "ζ = 1/2*": [105, 116, 118, 150, 152, 152, 159, 167, 175, 177, 178, 180, 183, 195, 198, 199, 203, 206, 215, 218, 223, 229, 230, 238, 239, 241, 256, 258, 260, 269, 355, 361, 454, 454, 458, 459, 503, 507, 538, 543, 552, 555, 556, 559, 609, 613, 620, 622], "ζ = 1": [114, 114, 135, 142, 142, 162, 165, 178, 178, 178, 181, 183, 186, 186, 199, 207, 215, 218, 218, 226, 228, 228, 230, 235, 243, 246, 248, 248, 272, 272, 357, 368, 455, 455, 459, 459, 509, 509, 536, 537, 537, 551, 564, 565, 610, 610, 610, 624]}, "(ζ, ζ, 0)": {"ζ = 0": [0, 0, 0, 145, 155, 164, 165, 176, 176, 182, 192, 192, 192, 192, 196, 197, 197, 198, 198, 212, 220, 238, 238, 250, 250, 251, 261, 264, 264, 269, 348, 371, 454, 454, 457, 457, 512, 512, 541, 541, 549, 556, 558, 559, 611, 624, 624, 630], "ζ = 1/4*": [84, 85, 132, 140, 142, 162, 164, 174, 175, 181, 182, 182, 185, 194, 194, 199, 200, 203, 208, 213, 221, 234, 235, 237, 245, 245, 252, 258, 265, 274, 352, 365, 448, 456, 459, 460, 504, 509, 542, 542, 550, 554, 558, 560, 611, 616, 622, 625], "ζ = 1/2": [121, 127, 147, 150, 155, 156, 170, 171, 175, 177, 181, 189, 191, 195, 196, 201, 205, 205, 207, 225, 225, 226, 229, 232, 236, 238, 244, 252, 273, 281, 358, 362, 444, 457, 463, 467, 497, 506, 543, 545, 550, 550, 555, 564, 606, 616, 616, 622]}, "(0, 0, ζ)": {"ζ = 0": [0, 0, 0, 145, 155, 164, 165, 176, 176, 182, 192, 192, 192, 192, 196, 197, 197, 198, 198, 212, 220, 238, 238, 250, 250, 251, 261, 264, 264, 269, 348, 371, 454, 454, 457, 457, 512, 512, 541, 541, 549, 556, 558, 559, 611, 624, 624, 630], "ζ = 1/2*": [65, 65, 106, 145, 165, 166, 167, 167, 175, 181, 181, 183, 190, 190, 192, 196, 210, 210, 211, 214, 230, 234, 234, 245, 249, 249, 255, 258, 268, 268, 353, 369, 456, 456, 456, 456, 511, 511, 539, 539, 548, 553, 557, 562, 610, 617, 617, 627], "ζ = 1": [114, 114, 135, 142, 142, 162, 165, 178, 178, 178, 181, 183, 186, 186, 199, 207, 215, 218, 218, 226, 228, 228, 230, 235, 243, 246, 248, 248, 272, 272, 357, 368, 455, 455, 459, 459, 509, 509, 536, 537, 537, 551, 564, 565, 610, 610, 610, 624]}}, "density_of_states": {"bin_width_cm-1": 40, "percent_of_modes": [0, 1, 3, 8, 21, 20, 11, 0, 2, 2, 0, 8, 4, 11, 1, 8]}, "mean_frequency_cm-1": 317, "mean_frequency_by_element_cm-1": {"Mo": 203, "B": 507}, "debye_temperature_of_the_mean_frequency_K": 609, "widest_gap_cm-1": 73, "branch_groups": [{"branches": 30, "range_cm-1": [0, 281], "kinetic_energy_percent": {"Mo": 98}}, {"branches": 2, "range_cm-1": [349, 371], "kinetic_energy_percent": {"B": 95}}, {"branches": 4, "range_cm-1": [444, 467], "kinetic_energy_percent": {"B": 97}}, {"branches": 2, "range_cm-1": [497, 512], "kinetic_energy_percent": {"B": 96}}, {"branches": 6, "range_cm-1": [536, 565], "kinetic_energy_percent": {"B": 97}}, {"branches": 4, "range_cm-1": [606, 630], "kinetic_energy_percent": {"B": 97}}], "zero_point_energy_meV_per_atom": 59.0, "vibrational_free_energy_meV_per_atom": {"50 K": 59, "100 K": 58, "200 K": 49, "298 K": 31, "600 K": -59, "1000 K": -236}, "vibrational_entropy_J_per_K_mol_atoms": {"50 K": 0.7, "100 K": 4.4, "200 K": 13.2, "298 K": 20.5, "600 K": 36.0, "1000 K": 48.2}, "isochoric_heat_capacity_J_per_K_mol_atoms": {"50 K": 2.3, "100 K": 8.8, "200 K": 16.5, "298 K": 20.1, "600 K": 23.5, "1000 K": 24.4}, "isochoric_specific_heat_at_298_K_J_per_g_K": 0.314, "mean_on_site_force_constant_N_per_m": {"Mo": 257, "B": 170}, "rms_displacement_along_one_axis_at_298_K_Å": {"Mo": 0.051, "B": 0.068}, "rms_displacement_along_one_axis_at_0_K_Å": {"Mo": 0.031, "B": 0.057}, "rms_displacement_by_axis_at_298_K_Å": {"Mo": {"c": 0.052, "perpendicular to c": 0.05}, "B": {"c": 0.073, "perpendicular to c": 0.066}}}, "structure": {"cell": {"a": 5.882, "c": 10.863}, "sites": [["Mo", "4c", 0, 0, 0], ["Mo", "16l", 0.1685, 0.6685, 0.1453], ["B", "4a", 0, 0, 0.25], ["B", "8h", 0.383, 0.883, 0]], "relaxed_in": "r²SCAN", "starting_structure": "a calculated one from the Open Quantum Materials Database"}, "ground_state": {"method": "r²SCAN", "program": "dft", "energy_above_hull_meV_per_atom": 24, "magnetic_order": "none"}, "notes_on_the_results": {"notes": ["The zone's boundary is listed only where a wave doubles the cell. The softest mode there has 98% of its kinetic energy on Mo. Mo moves furthest."]}, "run_times": {"this_property": ["r²SCAN single point (16 atoms, 576 k-points): 46 s on 4 vCPUs (Intel Xeon).", "r²SCAN single point, 35 runs: from 21 s (16 atoms, 576 k-points) to 4.4 min (32 atoms, 288 k-points) on 16 vCPUs, summing to 62 min.", "phonopy, phonon spectrum and thermal properties from given force constants (16 atoms): 2 s on 4 vCPUs (Intel Xeon).", "phonopy, phonon density of states from given force constants (16 atoms): 1 s on 4 vCPUs (Intel Xeon).", "phonopy, phonon dispersion from given force constants (16 atoms): 2 s on 4 vCPUs (Intel Xeon).", "Together these used 17 vCPU-hours."]}}